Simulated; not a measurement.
{"formula": "Hf5Co2In4", "space_group": "Pbam", "property": "altermagnetism and spin splitting", "method": {"name": "r²SCAN", "program": "The DFT code and BoltzTraP2 26.3.1", "known_error": "Its classing of a given order agreed with a second analysis for all 137 antiferromagnets in our tests, and r²SCAN overstated the largest splitting by 40% in the one metal that we set against photoemission (Yang et al., arXiv:2405.12575)."}, "notes": ["The remaining notes are on the crystal's structure and ground state.", "r²SCAN can give a metal moments that are too large, or that the real one lacks, and can choose the wrong order."], "caution": "Some of these results are doubtful; see the notes after them.", "structure": {"cell": {"a": 7.487, "b": 17.159, "c": 3.287}, "sites": [["Hf", "2a", 0, 0, 0], ["Hf", "4g", 0.1415, 0.4154, 0], ["Hf", "4g", 0.2321, 0.723, 0], ["Co", "4h", 0.0545, 0.3052, 0.5], ["In", "4h", 0.0528, 0.8488, 0.5], ["In", "4h", 0.1928, 0.5671, 0.5]], "relaxed_in": "r²SCAN", "starting_structure": "a guess, made by putting other elements into another crystal's structure, and relaxing or resizing it with learned potentials"}, "values": {"is_altermagnet": true, "largest_spin_moment_within_a_sphere_μB": 1.03, "wave_type": "d", "mean_splitting_in_the_top_1_eV_of_filled_states_eV": 0.021, "mean_splitting_in_the_bottom_1_eV_of_empty_states_eV": 0.022, "largest_splitting_in_those_filled_states_eV": 0.184, "largest_spin_polarisation_of_a_current_percent": null, "is_clearly_below_other_sorts_of_order": false, "best_other_order_less_best_altermagnet_meV_per_magnetic_atom": -0.3}, "ground_state": {"method": "r²SCAN", "program": "dft", "energy_above_hull_meV_per_atom": 0, "magnetic_order": "antiferromagnetic"}, "notes_on_the_results": {"notes": ["In the calculated order, spins are parallel out to 3.29 Å, and opposed in all of the Co–Co pairs at 4.20 Å and in all at 5.33 Å. The real crystal's pattern can be another.", "It is an altermagnet, of d-wave type. No translation or inversion takes one spin's atoms to the other's, but a twofold screw rotation does. So the two spins' bands are split, with a sign that changes across two surfaces through Γ. Of the orders that were searched, the best that isn't an altermagnet lies within 4 meV per Co of it, which is too close to rank. That compares the best order of each sort on the structure and k-points of the search's rougher runs, and so leaves out what each gains by relaxing. The two oppose about the same shares of the near pairs of spins, so a list of orders by those shares may show them as one. An order that alternates from cell to cell is no altermagnet. For each of the 7 distinct ways to double the cell, the one that is most like this order was also run, with no atom moved from this order's own relaxed structure. The lowest of those, which alternates across the (010) planes, lies within 4 meV per Co of it, which is too close to rank. The energy that is given for the best other order counts the lowest of the doubled cells too.", "The splittings leave out spin–orbit coupling, and are between each band and the same band of the other spin at its k-point. A mean splitting is over a mesh of 251 k-points that is skewed to keep off the planes where symmetry allows no splitting. The largest splitting found in the top 1 eV of the filled states is 0.18 eV, between −0.27 and −0.08 eV from the Fermi level, at a point near k = (0.43, 0.33, 0.5). Bands are paired in order of energy, which understates a splitting where they cross. By BoltzTraP2, at 300 K and with one relaxation time for both spins, a current is polarised by 3% at most, which is less than the k-mesh resolves. Here k is in the reciprocal axes of the conventional cell."]}, "run_times": {"this_property": ["r²SCAN single point with band energies (22 atoms, 220 k-points, bands at 125 k-points, spin-polarised): 3.8 min on 16 vCPUs (Intel Xeon).", "BoltzTraP2, band interpolation and Boltzmann transport for one spin (22 atoms, 12 bands, 143 irreducible k-points): 2 s on 16 vCPUs (AMD EPYC).", "r²SCAN single point, 12 runs (spin-polarised): from 92 s (22 atoms, 144 k-points) to 7.3 min (44 atoms, 72 k-points) on 16 vCPUs (Intel Xeon), summing to 52 min.", "Together these used 15 vCPU-hours."]}}